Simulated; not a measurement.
{"formula": "Ti3Sn7O20", "space_group": "Cmmm", "property": "point defect", "of": {"defect": "Cl on O's site", "site": ["O", "8o", 0.2029, 0, 0.2987]}, "method": {"name": "HSE06 supercell at one k-point, with the atoms held where r²SCAN left them after a search in PBEsol, and corrected for its size", "program": "VASP 6.6.1, with our DFT code for the band gap and the permittivities, and pydefect 0.10.1 for the correction", "known_error": "Twenty donors' levels were 0.13 eV from measured ones on average, but the eight deeper than 0.1 eV were 0.3 off and the worst 1.2."}, "notes": ["Only the nearest neighbours are listed, so longer bonds may be left out.", "In such a compound of Ti, HSE06's gap may be too wide as well as too narrow, and the levels' depths err with it.", "The remaining notes are on the crystal's structure and ground state.", "The gap in r²SCAN is typically 20 to 30% too narrow, by our tests."], "caution": "Some of these results are doubtful; see the notes after them.", "values": {"host_band_gap_eV": 3.7, "stable_charges": [1, 0], "further_charges_may_be_stable": true, "transition_levels": [{"charges": "+1/0", "above_valence_band_eV": 3.16, "below_conduction_band_eV": 0.54}]}, "structure": {"cell": {"a": 6.657, "b": 6.662, "c": 15.678}, "sites": [["Ti", "2a", 0, 0, 0], ["Ti", "4l", 0, 0.5, 0.2995], ["Sn", "2c", 0.5, 0, 0.5], ["Sn", "4k", 0, 0, 0.1993], ["Sn", "4k", 0, 0, 0.3975], ["Sn", "4l", 0, 0.5, 0.0995], ["O", "4h", 0.1942, 0, 0.5], ["O", "4i", 0, 0.2972, 0], ["O", "8n", 0, 0.3088, 0.2032], ["O", "8n", 0, 0.3092, 0.3955], ["O", "8o", 0.1912, 0, 0.0959], ["O", "8o", 0.2029, 0, 0.2987]], "relaxed_in": "r²SCAN", "starting_structure": "a calculated one from the Materials Project"}, "ground_state": {"method": "r²SCAN", "program": "our DFT code", "energy_above_hull_meV_per_atom": 30, "magnetic_order": "none"}, "notes_on_the_results": {"notes": ["Charges from +1 to −1 were calculated, in a supercell of 120 atoms whose images lie 9.4 Å apart. There, at one mean-value k-point, away from Γ, VASP relaxed 13 defect structures with PBEsol, and then, with r²SCAN, the best at each charge that the defect held. A relaxation stops, often at its first step in the second functional, once it is predicted to gain under 4 meV more in the first or 8 meV in the second, and that gain is counted. One that runs out of steps may have up to 50 meV left. The size correction (after Kumagai and Oba) uses a static permittivity of 20 to 23 by axis. Of three sites it is on the one that is lowest at a charge of +1, by 0.13 and 0.64 eV in PBEsol. Its other charges were started only there, and on another site its levels may differ. Of the six sites that O has, only three were calculated.", "VASP then ran HSE06 on two of the defect's structures and on the perfect cell, with the atoms held. Those are the states that were stable in r²SCAN or might become so, and the hybrid hasn't tested any other charge. The valence-band top is the perfect cell's highest level, moved by r²SCAN's step from its k-point to the true top, and the gap of 3.7 eV is HSE06's by our DFT code. These values leave out spin–orbit coupling, which hardly changes the ground state's gap.", "As the Fermi level rises through the gap, the defect's charge goes from +1 to 0. (+1/0) lies 3.16 eV above the valence-band top and 0.54 eV below the conduction-band bottom. No negative state was found to be stable in the gap (but no starting structure put a second electron into the first one's distortion).", "Counting from the valence-band top, the study from r²SCAN's energies, in the same gap, has (+1/0) at 3.16 eV. That study's energy at a charge of 0 isn't plain r²SCAN's, whose self-interaction tends to spread a carrier. The trapped electron's energy is taken from its orbital, as calculated in the same structure without that carrier.", "At a charge of +1, it has 1 Ti at 2.30 Å, 2 Sn at 2.37 Å and 2 O at 2.77 Å, where O had 1 Ti at 1.98 Å, 2 Sn at 2.06 Å and 2 O at 2.79 Å. At a charge of 0, with one unpaired electron and 86% of the atoms' spin on one Ti, it has 1 Ti at 2.31 Å, 2 Sn at 2.38 Å and 3 O at 2.78 to 2.81 Å, where O had 1 Ti at 1.98 Å, 2 Sn at 2.06 Å and 3 O at 2.70 to 2.80 Å.", "With self-interaction taken out, the study in r²SCAN traps an electron 0.55 eV from the conduction-band bottom, at a charge of 0. Methods can differ by half an eV or more on such a carrier, even on one structure.", "At a charge of −1 the extra electrons spread widely from each of the search's usual starting structures that settled in PBEsol, whose conduction band lies too low. So four distorted starting structures were relaxed again at a k-point where that band lies 0.21 eV higher. None gave a settled structure with those electrons localised in the gap. A DX centre isn't ruled out."]}, "run_times": {"this_property": ["Our DFT code, r²SCAN single point (30 atoms, 32 k-points): 15 s on 4 vCPUs (Intel Xeon 6975P-C).", "Our DFT code, HSE06 single point with band energies (30 atoms, 36 k-points, bands at 2 k-points): 78 s on 16 vCPUs (AMD EPYC 9R45).", "Our DFT code, r²SCAN single point with band energies (30 atoms, 50 k-points, bands at 4 k-points): 11 s on 4 vCPUs (AMD EPYC 9R45).", "Our DFT code, r²SCAN DFPT Γ-point phonons, permittivity and Born charges with their ground state (30 atoms, 50 k-points, further k-points of its own for the field's response): 5.3 min on 4 vCPUs (AMD EPYC 9R45).", "pydefect, finite-size charge corrections, 20 runs: 2 to 6 s each on 4 vCPUs (AMD EPYC), summing to 70 s.", "Its runs, timed or not, include those on the perfect crystal, and the semilocal search for the defect's structures."]}}